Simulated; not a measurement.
{"formula": "SrCaN", "space_group": "C2/m", "property": "band gap", "method": {"name": "HSE06, without phonons or spin–orbit coupling", "program": "dft", "known_error": "In our tests HSE06 closed several narrow gaps, of up to 0.3 eV, and an optical one of 0.75 eV. A zero can also be false where the real crystal has a lower symmetry."}, "notes": ["The calculation keeps the crystal's symmetry, so it could miss a gap that needs orbitals or charges to order, or atoms to pair."], "values": {"band_gap_eV": 0.0}, "structure": {"cell": {"a": 13.733, "b": 3.704, "c": 6.4, "beta": 102.31}, "sites": [["Sr", "4i", 0.1453, 0, 0.3684], ["Ca", "4i", 0.3396, 0, 0.1246], ["N", "4i", 0.249, 0, 0.7585]], "relaxed_in": "r²SCAN+rVV10", "starting_structure": "a calculated one from the Alexandria database"}, "ground_state": {"method": "r²SCAN+rVV10", "program": "dft", "energy_above_hull_meV_per_atom": 5, "band_gap_eV": 0.0, "magnetic_order": "none"}, "run_times": {"this_property": ["HSE06 single point with band energies (6 atoms, 135 k-points, bands at 8 k-points): 1.9 min on 16 vCPUs (AMD EPYC)."]}}